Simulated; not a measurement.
{"formula": "Ge2SiO6", "space_group": "C2/c", "property": "point defect", "of": {"defect": "Al on Si's site"}, "method": {"name": "r²SCAN supercell at one k-point, searched from several starting structures in PBEsol, corrected for its size, and set against HSE06's band edges", "program": "VASP 6.6.1, with our DFT code for the band edges and the permittivity, and pydefect 0.10.1 for the correction", "known_error": "Twenty-four acceptors' levels were 0.26 eV from measured ones on average, and mostly too deep, and localised holes were up to 0.8 eV too deep; formation energies were 0.5 eV off for Schottky and Frenkel pairs, nearly all in halides, and a like calculation of neutral oxygen vacancies was 0.8 eV off."}, "notes": ["Charges from +1 to −1 were calculated, in a supercell of 72 atoms whose images lie 10.6 Å apart. There, at one mean-value k-point, away from Γ, VASP relaxed eight defect structures with PBEsol, and then, with r²SCAN, the best at each charge that the defect held. A relaxation stops, often at its first step in the second functional, once it is predicted to gain under 4 meV more in the first or 8 meV in the second, and that gain is counted. One that runs out of steps may have up to 50 meV left. The size correction (after Kumagai and Oba) uses a static permittivity of 4.0 to 5.1 by axis.", "The remaining notes are on the crystal's structure and ground state.", "The crystal's structure is within 0.1 Å of space group Ibam.", "The gap in r²SCAN is typically 20 to 30% too narrow, by our tests."], "caution": "Some of these results are doubtful; see the notes after them.", "structure": {"cell": {"a": 10.689, "b": 11.198, "c": 5.162, "beta": 118.77}, "sites": [["Ge", "8f", 0.2495, 0.0839, 0.378], ["Si", "4e", 0, 0.2509, 0.25], ["O", "8f", 0.0983, 0.3329, 0.537], ["O", "8f", 0.0989, 0.169, 0.1604], ["O", "8f", 0.2485, 0.0496, 0.7076]], "relaxed_in": "r²SCAN", "starting_structure": "a calculated one from the Alexandria database"}, "values": {"host_band_gap_eV": 5.9, "stable_charges": [0, -1], "further_charges_may_be_stable": true, "transition_levels": [{"charges": "0/-1", "above_valence_band_eV": 2.37, "below_conduction_band_eV": 3.53, "kind": "hole localised at the defect"}], "formation_energy_with_fermi_level_at_valence_band_top_eV": {"0": 1.8, "-1": 4.17}, "formation_energy_with_fermi_level_in_mid_gap_eV": 1.22, "growth_for_these_energies": {"favours_the_defect": "most", "chemical_potentials_from_elements_at_0_K_eV": {"Al": -6.67, "Si": -6.86}, "in_equilibrium_with": ["the phases into which the crystal would decompose, in its place", "O₂ gas at 1000 K and 1 bar", "solid GeO₂ from the Materials Project", "solid SiO₂ from the Materials Project", "solid Al₂GeO₅ (structure by analogy)"]}, "unpaired_electrons": {"0": 1, "-1": 0}, "capture_of_a_carrier": {"charge_before": 0, "captures": "electron", "zero_phonon_line_eV": 3.53, "relaxation_energy_eV": 1.45, "mean_phonon_energy_meV": 68, "huang_rhys_factor": 21.2, "classical_barrier_to_nonradiative_capture_eV": 0.75, "emission_peak_if_radiative_eV": 2.08, "emission_width_at_300_K_eV": 0.8}}, "ground_state": {"method": "r²SCAN", "program": "our DFT code", "energy_above_hull_meV_per_atom": 76, "magnetic_order": "none"}, "notes_on_the_results": {"notes": ["Aligned by the mean electrostatic potential, HSE06's valence-band top lies 0.87 eV below r²SCAN's, and its conduction-band bottom 0.36 eV above r²SCAN's, whose gap is 4.68 eV with the supercell's settings. Unless it is said below, a deep level stays put while those edges move, so its depth changes by that edge's shift.", "At the level (0/−1) the hole is localised on a single O (one with 1 Al and 1 Ge neighbours). Its energy is taken from the orbital that it empties, in the distorted cell with that orbital filled, since r²SCAN would spread it out, and moves with the valence-band top from r²SCAN to HSE06. It isn't known whether the defect can turn positive, since no starting structure put a second hole into the first one's distortion.", "At a charge of −1, it has 4 O at 1.74 Å, where Si had 4 O at 1.63 Å. At a charge of 0 the defect has the localised hole. 67% of its orbital is on one O, with 25% on another O nearby. The first O's bond to Ge, of 1.71 Å, lengthens by 0.09 Å, and its bond to Al, of 1.74 Å, lengthens by 0.07 Å. Farther out, three O at 2.88 to 5.20 Å move most, by 0.25 to 0.32 Å.", "These energies put the crystal 76 meV per atom above its competing phases of other formulas, so it is taken as level with them, which narrows the chemical potentials' range or fixes them.", "At a charge of 0 the defect can capture an electron from the conduction-band bottom, which frees 3.53 eV. The atoms then move, by 3.8 amu^½ Å in mass-weighted distance, and give 1.45 eV to phonons, so the emission peaks at 2.08 eV. Of that relaxation, 0.36 eV is the correction for the cell's size, mostly for the ions' polarisation beyond it. The motion and its forces are only those within the cell. By the forces that set off that motion, the phonons' mean energy is 68 meV, and so the Huang–Rhys factor is 21. That makes the band 0.74 eV wide at half its height in the cold, and 0.80 eV at 300 K. The two states' parabolas cross 0.75 eV up, which is the classical barrier to capture without light. Any error in HSE06's gap passes into these energies. Stiff modes rule the phonons' mean energy, so the Huang–Rhys factor is a lower bound. In our tests in GaN, this method's emission peaks were 0.15 to 0.9 eV too low.", "These further numbers aren't settled. A state at a charge of +1 isn't counted, since this method can't put a further, loosely held hole on the same footing as the trapped first one. If it is counted, then by r²SCAN's own states, at +1, 0 and −1, without the trapped one, (+1/0) lies 0.50 eV above the valence-band top.", "By this method a hole also traps itself in the perfect crystal, by 0.78 eV, so no more than the rest of its depth binds it to the defect.", "O₂ is taken as no richer than at 1000 K and 1 bar, and all else is at 0 K. With the Fermi level less than 1.73 eV below the conduction-band bottom its energy is below zero, so it would form until it had pushed the Fermi level back. No growth is in equilibrium with so unstable a crystal. Its own atoms' chemical potentials are on average 0.08 eV higher than those that are used, and one element's may be many times that, which would shift the formation energies, but not the levels.", "Only the nearest neighbours are listed, so longer bonds may be left out. HSE06 often makes so wide a gap too narrow, by a few tenths of an eV or, in the widest, by over 2 eV, so levels may lie further from one edge or both than is given, and one just inside the true gap may be missed. The edges' error also passes into the formation energies of charged states, and of those with a shallow or localised carrier."]}, "run_times": {"this_property": ["Our DFT code, r²SCAN single point, 2 runs (18 atoms): 11 s (45 k-points) and 33 s (144 k-points) on 4 vCPUs (Intel Xeon).", "Our DFT code, HSE06 single point with band energies (18 atoms, 18 k-points, bands at 1 k-point): 44 s on 16 vCPUs (AMD EPYC).", "Our DFT code, r²SCAN single point with band energies (18 atoms, 81 k-points, bands at 4 k-points): 22 s on 4 vCPUs (Intel Xeon Platinum 8488C).", "Our DFT code, r²SCAN DFPT Γ-point phonons, permittivity and Born charges with their ground state (18 atoms, 45 k-points, further k-points of its own for the field's response): 25 s on 16 vCPUs (AMD EPYC).", "pydefect, finite-size charge corrections, 15 runs: 2 to 5 s each on 4 vCPUs (AMD EPYC), summing to 52 s.", "Its runs, timed or not, include those on the perfect crystal, and any on an element, but not those behind its hull of competing phases."]}}